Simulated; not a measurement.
{"film": "amorphous In–Ga–Zn oxide (In:Ga:Zn = 4:1:1)", "defect": "an oxygen vacancy", "method": "Plane-wave PAW DFT in VASP 6.6.1, with the potentials In_d, Ga_d_GW, Zn, O and H, at 450 eV, in a periodic amorphous cell of about 72 metal atoms, made self-consistent at the one k-point (¼, ¼, ¼). Each run begins with a rough one in PBEsol, which in a charged cell gives a BRMIX warning, as it starts from neutral atoms. Every run is a single point at a structure that r²SCAN relaxed in our DFT code, in a cell that a learned potential had quenched. A defect's structure is a minimum from a search about one site. It needn't be the lowest there, nor its charge the stable one. The cell has one defect for about 100 O, and a uniform background cancels any charge. Its O are matched to the perfect film's by the least movement, which also names any vacant site, and a distance from the defect is from the nearest of that site and its H. r²SCAN and LAK are meta-GGAs, and HSE06 is a screened hybrid. A shift is a core electron's binding energy, as XPS sees it, less its element's mean in the perfect cell. An initial-state shift has no hole, and is that of the depth of r²SCAN's 1s level, for the metals too. A shift with the hole comes from the cost in total energy of taking an electron from one atom's O 1s, In 3d, Ga 2p or Zn 2p shell and out of the cell, while the valence electrons relax, without spin, and the atoms and the other core electrons are held. That cost less the 1s level's depth is set against its mean over eight O, or two atoms of that metal, drawn at random from the perfect cell, and the difference is added to the initial-state shift. A defect's cell is aligned with the perfect one on the levels of the half of the atoms that lie furthest from the defect. The atoms described are any hydroxyl's O, the nearest metal to any H on metal and, where electrons are trapped, the nearby metal or pair of metals whose spheres gain most s electrons in r²SCAN. Beside an H, those must also match the metals that hold the electrons in our DFT code. If that leaves no O or no metal, the most changed one is added, which is that within 4 Å whose 1s level the defect moves most, up or down. In, Ga and Zn count as bonded to O within 2.65, 2.35 and 2.5 Å, and to H within 2.45, 2.2 and 2.25, and H to O within 1.3.", "film's_making": "The film is modelled by 7 cubic, periodic and stoichiometric cells of 174 atoms, with no surface and no hydrogen of their own. A learned potential cooled each from a melt, at 10 K/ps from 1,900 to 700 K, at no pressure. 1 more of this film's cells was dropped for beginning to crystallise. r²SCAN relaxed the cells to zero pressure, though a cube keeps a shear stress of about 1 GPa, and aged them: it put a vacancy (neutral, and +2) or a proton at each O, or a hydride beside each metal atom, relaxed, undid that and relaxed again, and kept any form that was over 0.04 eV lower with no O–O or metal–metal bond. A wider search can still find lower ones. A sputtered or ALD film isn't made so, and its structure may differ.", "known_errors": "An initial-state shift can have the wrong sign beside a defect: in our first 450 or so defects, r²SCAN's hole added 0.4 to 1.0 eV at a hydroxyl, and took 0.3 to 1.0 eV from a metal with trapped electrons, 0.2 ± 0.1 from a hydride's metal and 0.1 ± 0.2 from an O beside a vacancy. Beside a charged defect that was alone, with no free carriers, the shifts would be roughly 0.2 eV higher for each positive charge and lower for each negative one, which can be 100% of them, and that isn't added. The few drawn atoms leave the zero of the shifts with a hole unsure by about 0.04 eV, or 8% of a shift of 0.5 eV. In five defects' cells, a cutoff of 600 eV or four k-points moved r²SCAN's shifts by at most 0.01 eV, or 2% of their mean size. Between gases, such shifts were within about 5% of those of PySCF with all electrons, though each metal had only two or three gases. No larger cell was tried, and no second code has repeated a film.", "lab_check": "Against hydroxyls' measured O 1s shifts in eight crystalline hydroxides and oxyhydroxides, r²SCAN's were 14% (0.16 eV) off on average, mostly too small, which passes our bar of 25%. LAK's and HSE06's were 12% off. In amorphous InGaZnO₄, ZnGa₂O₄ and ZnAl₂O₄, seven separations of O 1s from a metal's line, less the same in that metal's own oxide, were 92% (0.23 eV) off in r²SCAN, which misses that bar, though the sources themselves scatter by 0.1 to 0.3 eV. The shifts of metal–metal bonds in GaSe and InSe had the right sign and were 33% too small, but are too few for a test. No shift at a vacancy or a hydride was checked.", "series": "XPS shifts: oxygen vacancies in amorphous In–Ga–Zn oxide (In:Ga:Zn = 4:1:1)", "cell": {"name": "cell 3, site 163", "atoms_with_no_defect": "In48 Ga12 Zn12 O102", "side_Å": 13.18, "film's_density_g/cm³": 6.37}, "charge": "0", "metals_about_the_vacant_site_in_the_perfect_film": "In4", "atoms_within_4_Å_of_the_defect_or_described_below,_by_their_numbers_in_this_cell,_xyz_in_Å": "the vacant site: 0.00 0.00 0.00; In 17: 1.15 0.74 -0.85; In 40: -1.11 -1.43 -0.74; In 41: -0.78 1.55 1.34; O 123: -0.71 -1.94 1.30; O 166: 2.39 0.04 0.86; In 31: 1.23 -1.47 1.78; O 116: 1.05 2.49 0.49; O 125: 0.07 0.27 2.88; O 113: -2.68 1.02 0.51; O 145: -1.59 -0.42 -2.44; O 142: 2.34 -0.72 -1.87; O 119: 0.33 2.17 -2.22; O 133: 2.23 -2.56 0.24; O 76: -1.41 3.29 0.11; O 120: -0.29 -3.17 -1.73; O 134: -3.04 -2.06 0.13; Ga 55: -3.56 -0.49 1.06; In 37: 1.82 -2.96 -1.83; In 4: -1.18 1.38 -3.48", "about_this_form": ["In r²SCAN this form's highest filled level lies over the conduction edge or within 0.3 eV of it, so in a larger cell the band may take its electrons."], "atoms": [{"line": "O 1s of atom 123", "is": "the most changed O within 4 Å", "neighbours_(and_how_many_O_each_metal_has)": "In at 2.05 Å (5 O), In at 2.07 Å (5 O), In at 2.14 Å (4 O)", "from_the_defect_Å": 2.44, "in_the_perfect_film": "In at 2.00 Å (5 O), In at 2.06 Å (6 O), In at 2.19 Å (5 O)", "moved_from_there_Å": 0.18, "initial-state_shift_in_r²SCAN_eV": -0.01, "of_which_the_change_from_the_perfect_film_eV": 0.63, "shift_with_the_hole_eV": {"r²SCAN": -0.32, "LAK": -0.41, "HSE06": -0.38}}, {"line": "In 3d of atom 17", "is": "a metal with a share of the trapped electrons", "neighbours": "O at 2.14, 2.15, 2.20 and 2.22 Å; nearest metal In at 3.02 Å", "from_the_defect_Å": 1.61, "in_the_perfect_film": "O at 2.10, 2.13, 2.13, 2.15, 2.21 and 2.40 Å; nearest metal Zn at 3.19 Å", "moved_from_there_Å": 0.51, "s_electrons_gained_in_r²SCAN": 0.11, "initial-state_shift_in_r²SCAN_eV": 0.36, "of_which_the_change_from_the_perfect_film_eV": 0.68, "shift_with_the_hole_eV": {"r²SCAN": -0.46, "LAK": -0.51, "HSE06": -0.55}}, {"line": "In 3d of atom 40", "is": "a metal with a share of the trapped electrons", "neighbours": "O at 2.04, 2.14, 2.17 and 2.21 Å; nearest metal In at 3.14 Å", "from_the_defect_Å": 1.96, "in_the_perfect_film": "O at 2.05, 2.09, 2.15, 2.16 and 2.19 Å; nearest metal Ga at 3.17 Å", "moved_from_there_Å": 0.16, "s_electrons_gained_in_r²SCAN": 0.06, "initial-state_shift_in_r²SCAN_eV": 0.3, "of_which_the_change_from_the_perfect_film_eV": 0.59, "shift_with_the_hole_eV": {"r²SCAN": -0.42, "LAK": -0.48, "HSE06": -0.49}}], "other_atoms_within_4_Å": {"columns": "the atom (and its neighbours), its distance from the defect in Å, its initial-state shift in r²SCAN, and the change in that from the perfect film, in eV", "rows": ["In 41 (5 O, was 6 O) 2.19 0.37 0.53", "O 166 (In3Zn) 2.54 0.13 0.34", "In 31 (5 O, was 6 O) 2.61 0.15 0.35", "O 116 (In4) 2.74 -0.24 0.18", "O 125 (In3Zn) 2.89 0.50 0.21", "O 113 (In2Ga) 2.91 0.12 0.31", "O 145 (In3) 2.94 -0.38 0.24", "O 142 (In3Zn) 3.08 0.11 0.17", "O 119 (In3Zn) 3.12 0.08 0.16", "O 133 (In4) 3.40 -0.40 0.06", "O 76 (In3Ga) 3.58 -0.06 0.06", "O 120 (In4) 3.62 0.23 -0.02", "O 134 (In2Ga2) 3.67 0.28 0.13", "Ga 55 (4 O) 3.74 0.01 0.13", "In 37 (6 O) 3.92 -0.06 0.03", "In 4 (6 O) 3.93 -0.25 0.00"]}, "initial-state_shifts_in_r²SCAN_of_the_cell's_101_O": {"mean_change_from_the_perfect_film_of_the_12_within_4_Å_eV": 0.21, "greatest_eV": {"here": 0.82, "at_the_same_sites_in_the_perfect_film": 0.9}, "number_over_+0.8_eV": {"here": 1, "at_the_same_sites_in_the_perfect_film": 2}}, "mean_seconds_for_one_hole_on_16_vCPUs,_with_the_last_two_starting_from_r²SCAN's_orbitals": {"the start in PBEsol": 275, "r²SCAN": 492, "LAK": 573, "HSE06": 2683}, "run_times": ["r²SCAN ground state, with core levels and field gradients, in VASP, 2 runs (173 to 174 atoms): 433 to 561 s each on 16 vCPUs (AMD EPYC).", "single points with a core hole in r²SCAN, then LAK, then HSE06, in VASP, 3 runs (173 atoms): 3,421 to 4,859 s each on 16 vCPUs (Intel Xeon).", "LAK ground state, with core levels and field gradients, in VASP (173 atoms): 583 s on 16 vCPUs (Intel Xeon).", "HSE06 ground state, with core levels and field gradients, in VASP (173 atoms): 2,325 s on 16 vCPUs (AMD EPYC)."]}